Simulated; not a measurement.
{"molecule": "Mo(CO)4(PMe3)", "what": "The cross section and rate for the ionisation of tetracarbonyl(trimethylphosphine)molybdenum by electrons, with its polarisability, in the gas", "formula": "C7H9MoO4P", "ligands": {"CO": "carbonyl", "PMe3": "trimethylphosphine"}, "about": "Each species is calculated as one molecule in vacuum, in its lowest form found. Molecules are chosen to fill series, and some have never been made.", "series": ["The ions of M(CO)4(PMe3), in the gas", "The ions of Mo(CO)4L (L neutral), in the gas", "The ions of Mo(CO)ₙ(PMe3), in the gas"], "method": {"structure": "The lowest form found of the neutral, a singlet, from starts that the learned potential OrbMol-v2 proposed. It was relaxed in ωB97X-D3(BJ), in PySCF.", "cross_section": "The binary-encounter-Bethe (BEB) model of Kim and Rudd (Phys. Rev. A 50, 3954), a formula with no fitted constant, on the binding and kinetic energies of Hartree–Fock orbitals from PySCF 2.15.1. Those are in def2-TZVP. The level with the largest share (100%) of the orbital that ωB97X-D3(BJ)'s ion lacks is moved to ωB97M-V's vertical ionisation energy, as is any that lies above that, and the others keep Hartree–Fock's energies, which are often too deep. The rates depend strongly on those levels, so they're rougher than the peak. It's the total over all the ions that a collision gives, but leaves out excitation followed by autoionisation. Orbitals of like energies are listed together. Atoms beyond Ne have that basis uncontracted, and SBKJC core potentials, after Huo and Kim (Chem. Phys. Lett. 319, 576). Ionisation from those cores is left out.", "on_G₀W₀'s_levels": "The same sum, on ωB97X-D3(BJ)'s orbitals in that basis, with their binding energies from PySCF's G₀W₀ (density-fitted, by analytic continuation), and with no level moved. Each estimates a band of the photoelectron spectrum, without spin–orbit coupling, though beyond about 20 eV a real band often breaks up into satellites. Levels that DFT puts deeper than 40 eV only keep DFT's energies, and are marked so. A level's make-up is Löwdin's, in the free atoms' orbitals.", "dipole_and_polarisability": "ωB97M-V without its VV10 term, in PySCF, with all electrons in x2c-TZVPPall and diffuse functions. The polarisability is the electronic part alone, from the dipole in small static fields."}, "checks_against_measurements": ["On 1 measured peak cross section of a transition metal's compound, BEB on Hartree–Fock's levels is off by 0.30 Å² (2.0%), but that is too few to judge. BEB on G₀W₀'s levels is off by 9.7%.", "The rates, and the cross sections away from the peak, aren't checked.", "On 23 measured first photoelectron bands of transition metals' compounds (mostly closed shells), G₀W₀ is off by a mean of 0.25 eV (2.6%) and at most 0.7 eV, which passes the limit of 5% that was set beforehand. Their deeper levels aren't checked.", "On 16 measured polarisabilities (of hydrides, halides, three metallocenes and OsO4), ωB97M-V is off by a mean of 0.31 Å³ (3.6%), which passes the limit of 6% that was set beforehand, as do its trends. It had no case like this one, so this counts as unchecked."], "vertical_ionisation_energy_eV": {"ωB97M-V": 7.31, "PBE0-D3(BJ)": 7.53, "r²SCAN-D4": 7.63, "B2GP-PLYP-D3(BJ)": 7.7}, "Hartree–Fock_orbitals_[binding_eV,kinetic_eV,electrons]": [[8.1, 43.9, 4, "moved to the ionisation energy"], [8.2, 44.8, 2], [11.0, 26.6, 2], [13.4, 29.1, 4], [15.2, 35.2, 2], [15.3, 39.2, 2], [15.7, 30.5, 2], [15.7, 34.8, 2], [15.8, 52.1, 2], [16.0, 43.2, 2], [16.3, 49.4, 4], [16.5, 36.7, 2], [16.7, 40.7, 8], [17.2, 49.0, 6], [17.3, 40.7, 2], [18.1, 45.4, 2], [20.4, 27.7, 2], [20.7, 65.8, 2], [21.3, 68.9, 4], [21.9, 61.9, 2], [26.2, 33.5, 4], [28.8, 24.7, 2], [39.8, 76.8, 4], [40.6, 77.3, 4], [49.3, 49.0, 6], [80.4, 32.5, 2], [307.7, 436.1, 14], [561.2, 794.4, 8]], "BEB_cross_section_Å²": {"8 eV": 0.304, "10 eV": 1.52, "12 eV": 2.78, "15 eV": 4.71, "20 eV": 9.57, "30 eV": 18.2, "50 eV": 25.7, "70 eV": 27.8, "100 eV": 27.5, "200 eV": 22.5, "500 eV": 13.5, "1000 eV": 8.27}, "its_peak": {"eV": 80, "Å²": 27.9}, "BEB_rate_coefficient_for_Maxwellian_electrons_m³_per_s": {"kT = 2 eV": {"value": 1.6e-15, "with_the_methods'_highest_and_lowest_ionisation_energies": [1.3e-15, 1.6e-15]}, "kT = 3 eV": {"value": 8.4e-15, "with_the_methods'_highest_and_lowest_ionisation_energies": [7.5e-15, 8.4e-15]}, "kT = 5 eV": {"value": 4.1e-14, "with_the_methods'_highest_and_lowest_ionisation_energies": [3.9e-14, 4.1e-14]}, "kT = 10 eV": {"value": 1.9e-13, "with_the_methods'_highest_and_lowest_ionisation_energies": [1.8e-13, 1.9e-13]}}, "on_G₀W₀'s_levels": {"G₀W₀_levels_[binding_eV,kinetic_eV,electrons,make-up]": [[7.4, 46.6, 4, "66% Mo 4d"], [7.6, 47.5, 2, "65% Mo 4d, 22% O 2p"], [10.0, 28.4, 2, "49% P 3p"], [12.4, 29.9, 4, "60% C 2p"], [13.1, 51.1, 2, "37% C 2s, 29% C 2p"], [13.7, 53.9, 2, "31% O 2p, 21% C 2p"], [14.1, 44.7, 2, "37% C 2p, 34% O 2p"], [14.2, 29.0, 2, "58% C 2p, 38% H 1s"], [14.4, 48.9, 4, "49% O 2p, 34% C 2p"], [14.5, 36.0, 4, "48% C 2p, 23% H 1s"], [14.8, 49.8, 4, "57% O 2p, 34% C 2p"], [15.1, 41.8, 2, "39% C 2p, 35% O 2p"], [15.3, 47.4, 8, "50% O 2p, 34% C 2p"], [15.4, 30.3, 2, "53% C 2p, 24% H 1s"], [15.4, 37.4, 2, "44% C 2p, 30% O 2p"], [15.9, 35.7, 2, "41% C 2p, 21% O 2p"], [17.5, 67.3, 2, "48% O 2p, 21% C 2s"], [18.1, 68.6, 4, "53% O 2p, 20% O 2s"], [18.3, 38.0, 2, "27% C 2p"], [18.6, 49.3, 2, "25% O 2p, 23% C 2s"], [23.0, 34.4, 4, "52% C 2s, 36% H 1s"], [24.9, 24.3, 2, "41% C 2s, 24% P 3s"], [33.3, 78.0, 4, "58% O 2s"], [34.0, 78.5, 4, "58% O 2s"], [44.0, 49.2, 6, "96% Mo 4p", "DFT's"], [70.9, 32.9, 2, "93% Mo 4s", "DFT's"], [281.4, 435.4, 14, "99% C 1s", "DFT's"], [524.5, 793.7, 8, "100% O 1s", "DFT's"]], "BEB_cross_section_Å²": {"8 eV": 0.33, "10 eV": 1.59, "12 eV": 2.99, "15 eV": 5.5, "20 eV": 12.3, "30 eV": 22.1, "50 eV": 30.3, "70 eV": 32.3, "100 eV": 31.7, "200 eV": 25.6, "500 eV": 15.3, "1000 eV": 9.31}, "its_peak": {"eV": 77, "Å²": 32.4}, "BEB_rate_coefficient_for_Maxwellian_electrons_m³_per_s": {"kT = 2 eV": 1.8e-15, "kT = 3 eV": 9.8e-15, "kT = 5 eV": 5e-14, "kT = 10 eV": 2.3e-13}, "agreement": "Its first level, at 7.32 eV, is within 1% of ωB97M-V's vertical ionisation energy without its spin–orbit shift. Its peak is 16% above that on Hartree–Fock's levels, and its rate at kT = 3 eV is 16% above theirs."}, "in_ωB97M-V": {"dipole_moment_D": 6.13, "mean_polarisability_Å³": 25.8}, "atoms_in_ωB97X-D3(BJ)_Å": "Mo 0.000 0.000 0.000; C 1.652 -1.177 0.227; O 2.586 -1.840 0.273; C 0.101 -0.321 -1.890; O 0.187 -0.481 -3.035; C -1.624 1.185 -0.347; O -2.523 1.842 -0.621; C -1.196 -1.611 0.199; O -1.871 -2.539 0.245; C 0.837 3.173 -1.522; P 1.462 1.957 -0.320; C 1.849 3.000 1.128; C 3.115 1.580 -0.983; H -0.116 3.588 -1.164; H 0.650 2.664 -2.478; H 1.555 3.993 -1.680; H 0.916 3.398 1.554; H 2.505 3.841 0.856; H 2.349 2.392 1.897; H 3.693 2.496 -1.176; H 3.663 0.948 -0.269; H 3.002 1.016 -1.921", "run_times": ["ωB97X-D3(BJ) relaxations of a neutral species, with its vibrations, and its single points in four functionals and with spin–orbit coupling, and its ions at that structure, its Hartree–Fock orbitals and its dipole in small fields, in PySCF (22 atoms): 2,648 s on 16 vCPUs (AMD EPYC).", "ωB97X-D3(BJ) single points of a neutral and its cation, with the neutral's Hartree–Fock orbitals and G0W0 levels, in PySCF (22 atoms): 550 s on 16 vCPUs (Intel Xeon)."]}